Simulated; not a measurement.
{"formula": "Nb8Ru", "space_group": "I4/mmm", "property": "optical response and colour of a metal", "method": {"name": "r²SCAN", "program": "dft", "known_error": "In our tests on 21 metals, its reflectance near 633 nm missed the measured one by 4 percentage points in the median, but by 19 to 28 in copper, TiN and AuAl₂, and in an earlier test by 38 in VN."}, "notes": ["The spectrum is that of independent particles, without local fields or spin–orbit coupling. The free electrons' damping isn't calculated, but taken as 0.1 eV. The transitions between bands are smeared by 0.1 eV, and their lifetimes, which would smooth peaks and dips, are left out.", "A reflectance is a flat surface's at normal incidence, and the colour is that of its mirror reflection in daylight. They and ε are means over polarisations. The film is free-standing and has that mean ε, and the sunlight is AM1.5G. The sphere is far smaller than the wavelength, and a value for a range is a mean over photon energy.", "The lowest plasmon is taken as the first energy at which ε₁ rises through zero with an ε₂ under 2, or under 5 if that zero is sharp. The strongest peak of energy loss can lie far higher. Over 8 eV ε₁ often grazes zero, so the plasmon can be many eV wide, and another zero could have counted. Its energy hasn't been tested against measurement."], "values": {"unscreened_plasma_energy_of_free_electrons_eV": 6.22, "least_unscreened_plasma_energy_over_polarisations_eV": 5.62, "polarisation_of_plasmon_and_onset": "along c", "lowest_plasmon_eV": 11.03, "interband_onset_eV": null, "reflectance_percent": {"450 nm": 60, "550 nm": 64, "633 nm": 64, "650 nm": 64}, "permittivity_at_633_nm": {"ε1": -6.9, "ε2": 30}, "interband_ε2": {"0.5 eV": 120, "0.75 eV": 59, "1 eV": 42, "1.25 eV": 32, "1.5 eV": 28, "2 eV": 29, "3 eV": 18, "5 eV": 18}, "plasmonic_quality_−ε1/ε2_at_633_nm": 0.23, "colour_CIELAB": {"L*": 84, "a*": -1, "b*": 3, "C*": 4}, "sunlight_absorbed_by_an_opaque_piece_percent": 31, "daylight_through_a_10_nm_film_percent": 15, "width_of_hyperbolic_range_eV": 0.0, "absorption_of_a_small_sphere_in_water_um2_per_um3": {"400 to 700 nm": 11, "700 to 1350 nm": 3.7}, "mean_interband_ε2_from_800_to_2500_nm": 49}, "structure": {"cell": {"a": 9.788, "c": 3.273}, "sites": [["Nb", "8h", 0.3374, 0.3374, 0], ["Nb", "8i", 0.3309, 0, 0], ["Ru", "2a", 0, 0, 0]], "relaxed_in": "r²SCAN", "starting_structure": "a calculated one from the Open Quantum Materials Database"}, "ground_state": {"method": "r²SCAN", "program": "dft", "energy_above_hull_meV_per_atom": 0, "magnetic_order": "none"}, "notes_on_the_results": {"notes": ["The free electrons' plasma energy is 6.22 eV (5.6 across c and 7.3 along c). The plasmon is given for light polarised along c, where the crystal conducts best. With the transitions between bands, the lowest plasmon lies at 11.03 eV, where that polarisation's ε₁ rises through zero and ε₂, with the free electrons' part, is 1.0.", "Up to 8 eV, the mean ε₂ of the transitions between bands has a local peak of 21 at 4.8 eV. For light polarised along c, the ε₂ of the transitions between bands is already over 1 at 0.3 eV, the lowest energy that is looked at, so no onset is given. A clear window, in which it stays under 1 just above the plasmon, is looked for only where the plasmon lies under 5 eV.", "The absorption of a small sphere of it in water has no strong, clear peak between 0.5 and 5 eV, but rises to 28 μm² per μm³ by 5 eV. The sphere's plasmon needs ε₁ near −3.5 and a small ε₂."]}, "run_times": {"this_property": ["r²SCAN single point with independent-particle optics (9 atoms, 375 k-points, 92 empty bands): 17 min on 4 vCPUs (AMD EPYC)."]}}